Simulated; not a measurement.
{"formula": "FeMoO4Cl", "space_group": "P4/nmm", "property": "band gap and magnetic moments under pressure", "method": {"name": "r²SCAN+U (U = 2.5 eV on Fe and 2.7 eV on Mo), from cells of slightly less and more volume with the shape and atoms relaxed, at 0 K", "program": "dft", "known_error": "In our tests of r²SCAN on nine mostly stiff crystals without moments, the gap's dE/d ln V was on average 1.0 eV from the measured one and its dE/dP 7 meV per GPa, though a soft crystal's error per GPa can be many times that, and those tests say nothing of a magnet's slopes."}, "notes": ["The remaining notes are on the crystal's structure and ground state.", "In our tests on oxides, the gap in r²SCAN with a U missed measured ones by 0.5 eV on average, and was about as often too wide as too narrow.", "r²SCAN+U can choose the wrong magnetic order, or give one to a crystal that really has none."], "caution": "Some of these results are doubtful; see the notes after them.", "values": {"gap_slope_with_pressure_meV_per_GPa": null, "gap_slope_with_log_volume_eV": 0.92, "least_direct_gap_slope_with_log_volume_eV": 0.89, "log_moment_slope_with_log_volume": 0.16, "hydrostatic_bulk_modulus_GPa": null}, "structure": {"origin_choice": 2, "cell": {"a": 6.712, "c": 5.276}, "sites": [["Fe", "2c", 0.25, 0.25, 0.2674], ["Mo", "2a", 0.75, 0.25, 0], ["O", "8i", 0.25, 0.5367, 0.1951], ["Cl", "2c", 0.25, 0.25, 0.6925]], "relaxed_in": "r²SCAN+U (U = 2.5 eV on Fe and 2.7 eV on Mo)", "starting_structure": "a measured one from the Crystallography Open Database"}, "ground_state": {"method": "r²SCAN+U", "program": "dft", "energy_above_hull_meV_per_atom": 0, "band_gap_eV": 2.61, "magnetic_order": "antiferromagnetic"}, "notes_on_the_results": {"notes": ["With 2% less and more volume (steps of 0.02 in ln V), and the shape and atoms relaxed, in the same magnetic order, the pressure changes by +0.40 and −0.37 GPa, which is a bulk modulus of 19.5 GPa. Each 1% of volume changes a by −0.02% and c by 1.04%. Since layers, chains and molecules are too easily squeezed without dispersion forces, that modulus can't be trusted, and nor can a slope per GPa, so neither counts as a result.", "The r²SCAN+U gap changes by −19 meV when squeezed and by +18 meV when stretched, so dE/d ln V is 0.92 eV and dE/dP is −47.5 meV per GPa.", "The least direct gap changes by −17 meV when squeezed and by +18 meV when stretched, so its dE/d ln V is 0.89 eV and its dE/dP is −45.8 meV per GPa.", "The integral of the spin density's size, which is 0.69 μB per atom, changes by −0.37% when squeezed and by +0.28% when stretched, so d ln m/d ln V is 0.16.", "A slope of under 1 eV in the volume is within the method's error, so even its sign is unsure."]}, "run_times": {"this_property": ["r²SCAN+U relaxation in a fixed cell, 6 runs (28 atoms, 5×5×5 k-mesh, spin-polarised): from 55 s to 81 s (both of those: 4 steps) on 16 vCPUs (AMD EPYC), summing to 6.8 min.", "r²SCAN+U single point with band energies, 3 runs (28 atoms, 5×5×5 k-mesh, spin-polarised): from 34 s to 48 s (both of those: bands at 41 k-points) on 16 vCPUs (AMD EPYC), summing to 2.1 min.", "Together these used 2.4 vCPU-hours."]}}